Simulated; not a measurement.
{"formula": "Na2MgS2", "space_group": "Ibam", "property": "band gap", "method": {"name": "HSE06, without phonons or spin–orbit coupling, but for the values that name the coupling", "program": "dft", "known_error": "In our tests on 150 semiconductors to which it gave 1 to 4 eV, HSE06 missed the measured gap by 0.3 eV on average, and was up to about 1 eV too narrow in ionic ones."}, "values": {"band_gap_eV": 3.81, "gap_type": "direct", "valence_top_at": "Γ", "conduction_bottom_at": "Γ", "least_direct_gap_eV": 3.81, "band_gap_with_spin_orbit_eV": 3.81}, "structure": {"cell": {"a": 6.729, "b": 10.85, "c": 6.135}, "sites": [["Na", "8j", 0.131, 0.3558, 0], ["Mg", "4a", 0, 0, 0.25], ["S", "8j", 0.2208, 0.1089, 0]], "relaxed_in": "r²SCAN", "starting_structure": "a calculated one, made by putting other elements into a structure from the Materials Project or the Crystallography Open Database and relaxing it with the learned potential PET-OMat"}, "ground_state": {"method": "r²SCAN", "program": "dft", "energy_above_hull_meV_per_atom": 27, "band_gap_eV": 3.45, "magnetic_order": "none"}, "notes_on_the_results": {"notes": ["Spin–orbit coupling doesn't change the gap in r²SCAN on this structure, and so is taken not to change HSE06's."]}, "run_times": {"this_property": ["HSE06 single point with band energies (10 atoms, 3×3×3 k-mesh, bands at 7 k-points): 13 s on 16 vCPUs (Intel Xeon).", "r²SCAN+SOC single point with band energies (10 atoms, 48 k-points, with a search for the band edges over many further k-points): 8 s on 16 vCPUs (Intel Xeon).", "Together these used 5.6 vCPU-minutes.", "Of these, the runs added for a study of the band edges with spin–orbit coupling (methods run: r²SCAN+SOC) used 2.1 vCPU-minutes.", "A calculation may also rest on runs that weren't added for it."]}}